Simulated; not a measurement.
{"formula": "LiPuSnCl6", "space_group": "P-31c", "property": "relaxed structure and formation energy", "method": {"name": "r²SCAN+rVV10", "program": "dft", "known_error": "On compounds of Pa to Cm in our tests, with or without rVV10, it missed over 50 measured formation enthalpies by 0.07 to 0.08 eV per atom and 147 volumes by 2.2% on average."}, "notes": ["A learned potential took the relaxation's first steps, and DFT finished it. No distortion of lower symmetry was looked for, except any that an order of spins or orbitals brings, so the crystal may be unstable against one.", "The values with spin–orbit coupling rest on a further run, with no atom moved and the spins started along c. All the others leave it out. With Pa to Cm we haven't tested the coupling's effect on the formation energy against measurement, and it can differ much between functionals and between programs.", "The hull is built from a list of measured and predicted phases of these elements, in the same method. Most of those were relaxed by a learned potential and then loosely by DFT, which in a few left the potential's cell as it was.", "In our tests the cohesive energies of Th to Cm missed by up to 1 eV per atom.", "The density takes Pu's mass number as 244.", "Through its 6 Cl, Li shares edges with 3 Pu, and corners with 6 Sn. Through its 6 Cl, Pu shares edges with 3 Li, and corners with 6 Sn. Through its 6 Cl, Sn shares corners with 6 Li and 6 Pu.", "Our list of phases has no other structure of this formula, so none was compared.", "A partly filled 5f shell has several states in r²SCAN, and a calculation can end in one that is up to 0.1 eV per atom above the lowest, with another gap and another ranking of the magnetic orders.", "The moments on plutonium are the spins alone, without the orbital moment, which opposes the spin and is usually as large or larger. The real moments on plutonium, and their order, may be quite different, or they may vanish. With five 5f electrons plutonium's real moment is about 1 μB at most, and with six it is zero, so a larger spin here doesn't mean a larger real moment.", "Plutonium has no stable isotope, so this crystal is radioactive.", "With spin–orbit coupling a gap in r²SCAN+rVV10 is usually too narrow, so it needn't be nearer the real one than the gap without.", "r²SCAN+rVV10 can choose the wrong magnetic order, or give one to a crystal that really has none."], "caution": "Some of these results are doubtful; see the notes after them.", "values": {"formation_energy_eV_per_atom": -1.934, "energy_above_hull_meV_per_atom": 62, "cohesive_energy_eV_per_atom": 3.79, "band_gap_eV": 1.08, "gap_is_direct": true, "least_direct_gap_eV": 1.08, "density_g_per_cm3": 4.03, "volume_Å3_per_atom": 26.64, "magnetic_order": "ferromagnetic", "kind_of_order_is_decided_in_this_method": false, "net_moment_μB_per_formula_unit": 5.0, "formation_energy_with_spin_orbit_eV_per_atom": -1.919, "band_gap_with_spin_orbit_eV": 0.91, "dimensions_of_bonding": 3, "is_polar": false, "nearest_neighbours_Å": {"Li–Cl": 2.56, "Pu–Cl": 2.72, "Sn–Cl": 2.84}, "neighbours": {"Li": "6 Cl at 2.56 Å [LiCl₆ octahedron]", "Pu": "6 Cl at 2.72 Å [PuCl₆ octahedron, angles 82 to 93°]", "Sn": "6 Cl at 2.84 Å [SnCl₆ octahedron]", "Cl": "1 Li at 2.56 Å, 1 Pu at 2.72 Å and 1 Sn at 2.84 Å"}, "shortest_distances_of_other_pairs_Å": {"Li–Pu": 3.89}, "lowest_mixture_of_other_formulas": [{"formula": "PuCl3", "space_group": "P6_3/m", "share_of_atoms": 0.444, "formation_energy_eV_per_atom": -2.514, "structure_is_from": "the Materials Project"}, {"formula": "SnCl2", "space_group": "Pnma", "share_of_atoms": 0.333, "formation_energy_eV_per_atom": -1.218, "structure_is_from": "the Materials Project"}, {"formula": "LiCl", "space_group": "Fm-3m", "share_of_atoms": 0.222, "formation_energy_eV_per_atom": -2.126, "structure_is_from": "the Materials Project"}], "energy_above_that_mixture_meV_per_atom": 62}, "structure": {"cell": {"a": 6.741, "c": 12.185}, "sites": [["Li", "2c", "1/3", "2/3", 0.25], ["Pu", "2d", "2/3", "1/3", 0.25], ["Sn", "2b", 0, 0, 0], ["Cl", "12i", 0.0182, 0.3592, 0.129]], "relaxed_in": "r²SCAN+rVV10", "before_relaxation": {"source": "a calculated one from the Alexandria database", "space_group": "P-31c", "cell": {"a": 6.827, "c": 12.445}, "sites": [["Li", "2c", "1/3", "2/3", 0.25], ["Pu", "2d", "2/3", "1/3", 0.25], ["Sn", "2b", 0, 0, 0], ["Cl", "12i", 0.0126, 0.3537, 0.1315]]}}, "notes_on_the_results": {"notes": ["The lowest orders that were compared lie within 1 meV per magnetic atom of each other, so in this method the crystal would order only below about 10 K, if at all, unless other pairs of spins couple more strongly.", "The formation energy is relative to bcc Li, distorted δ-Pu (not its usual form, antiferromagnetic in r²SCAN+rVV10, unlike the real metal), grey Sn and Cl₂ molecules.", "The magnetic order is undecided, since the lowest states are too close to rank with confidence.", "A distortion to a lower symmetry strains the crystal by up to 0.5%, which is averaged out in the structure that is given. Before that averaging, Pu has 6 Cl (4 at 2.71 and 2 at 2.74 Å).", "The band gap is direct, at M. Both edges of the gap belong to the majority spin. The valence bands are as high at L, to within 0.01 eV. r²SCAN puts the filled 5f levels of plutonium too high and the empty ones too low, so the real gap may be much wider than r²SCAN's, as it was by 1.5 to 2 eV in our tests of three dioxides."]}, "run_times": {"relaxation_and_ground_state": ["The learned potential PET-OMat, first guess at the structure, which DFT may not use (18 atoms): 8 s on 4 vCPUs (Intel Xeon).", "r²SCAN+rVV10 single point (18 atoms, 32 k-points, spin-polarised): 2.0 min on 4 vCPUs (Intel Xeon).", "r²SCAN+rVV10 single point, 23 runs (spin-polarised): from 34 s (18 atoms, 48 k-points, light settings) to 3.6 min (36 atoms, 54 k-points) on 16 vCPUs, summing to 34 min.", "r²SCAN+rVV10 relaxation, 2 runs (18 atoms, spin-polarised): 5.1 min (108 k-points, 8 steps) and 10 min (24 k-points, 10 steps) on 16 vCPUs (Intel Xeon).", "r²SCAN+rVV10 relaxation (36 atoms, 12 k-points, spin-polarised, 6 steps): 11 min on 32 vCPUs (Intel Xeon).", "r²SCAN+rVV10 relaxation, with its SCF unconverged (36 atoms, 12 k-points, spin-polarised): 6.1 min on 16 vCPUs (Intel Xeon).", "r²SCAN+rVV10 single point with band energies, 3 runs (18 atoms, spin-polarised): from 63 s (18 k-points, bands at 16 k-points) to 2.0 min (96 k-points, bands at 45 k-points) on 16 vCPUs (Intel Xeon), summing to 4.8 min.", "r²SCAN+rVV10+SOC single point with band energies, 2 runs (18 atoms, 18 k-points): 5.5 min (bands at 16 k-points) and 47 min (with a search for the band edges over many further k-points) on 16 vCPUs (Intel Xeon).", "Together these used 36 vCPU-hours."]}}